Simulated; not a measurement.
{"formula": "BaHg(SeO4)2", "space_group": "R-3", "property": "spin–orbit splittings at the band edges", "method": {"name": "r²SCAN with spin–orbit coupling", "program": "dft", "known_error": "In our tests on 11 semiconductors with no atom heavier than tellurium, r²SCAN's split-off energies were typically 5% under the measured ones (in Carrier and Wei, arXiv:cond-mat/0403409), while its gaps are usually too narrow, and its spin splittings have had only one test against measurement (Sakano et al., arXiv:1205.3005)."}, "notes": ["The bands, and so the gap, were made self-consistent with spin–orbit coupling, with no atom moved.", "The crystal has an inversion, which with time reversal keeps every level twofold, so no band's spins are split.", "Coordinates of k are in the reciprocal axes of the conventional cell.", "The remaining notes are on the crystal's structure and ground state.", "The gap in r²SCAN is typically 20 to 30% too narrow, by our tests."], "structure": {"cell": {"a": 5.204, "c": 22.961}, "sites": [["Ba", "3a", 0, 0, 0], ["Hg", "3b", 0, 0, 0.5], ["Se", "6c", 0, 0, 0.2492], ["O", "6c", 0, 0, 0.3211], ["O", "18f", 0.018, 0.3765, 0.4386]], "relaxed_in": "r²SCAN", "starting_structure": "a calculated one from the Alexandria database"}, "values": {"r²SCAN_gap_without_the_coupling_eV": 2.8, "r²SCAN_gap_with_the_coupling_eV": 2.75, "valence_top_at": "zone-boundary point k = (0.5, 0, 0.5)", "conduction_bottom_at": "Γ", "valence_spin_splitting_meV": 0, "valence_spin_splitting_coefficient_α_eV_Å": 0, "conduction_spin_splitting_meV": 0, "conduction_spin_splitting_coefficient_α_eV_Å": 0}, "ground_state": {"method": "r²SCAN", "program": "dft", "energy_above_hull_meV_per_atom": 27, "magnetic_order": "none"}, "notes_on_the_results": {"notes": ["Without the coupling, neither edge is a threefold level that lies clear of the other bands, so no split-off energy is given."]}, "run_times": {"this_property": ["r²SCAN+SOC single point with band energies (12 atoms, 49 k-points, with a search for the band edges over many further k-points): 15 s on 16 vCPUs (Intel Xeon)."]}}